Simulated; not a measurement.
{"material": "amorphous SiO₂/largely crystalline HfO₂ with an oxide layer of 75% Sc and 25% Ta", "family": "dipole layers between amorphous silica and largely crystalline hafnia", "design": {"dopant": "Ta", "codopant": "Sc", "share": 75}, "added_cations_1e14_per_cm2": {"Sc": 5.44, "Ta": 1.81}, "method": "Learned potentials made this structure. NEP89 quenched the two films, and PET-MAD relaxed them, and then, with every mass set to 25 u, melted the middle of the stack at 5000 K, held it at 3200 K for 4.5 ps, cooled it to 1400 K in 9 ps and then to 100 K, and relaxed it. r²SCAN at 500 eV (PAW, Γ point, dipole correction) then relaxed it for up to 12 steps, towards 0.12 eV/Å. Atoms tagged 0 stayed where the potentials put them, and those tagged 2 moved as one body. The undoped stacks' and crystalline oxides' values were calculated beforehand in the DFT code, with the same PAW files. A threshold shift is the vacuum step of a blank, which is the same stack with a layer of HfO₂, less this stack's.", "check_against_measurements": "This method missed its check: for six elements, differences between mean shifts were 0.32 V off, where 0.25 was allowed and predicting no change gives 0.44. That supports a large change's direction, and not its size. The other quantities are unchecked. Measured with Sc alone, in other stacks: −0.05 V for a whole film of its oxide, with fixed charge taken out (Adachi et al., ECS Transactions 11(4), 157, 2007).", "limits": "There is no silicon channel, gate metal or fixed charge, and the layer was put at the interface by hand. The potentials have no explicit long-range electrostatics. PET-MAD's energies favour large dipoles more than r²SCAN's do, so it probably exaggerates differences between layers. The slab's free faces can set its gap. The melt's height is fixed by an assumed volume for each oxide, which the added thickness mostly repeats.", "note": "This is one small glass. Its step scatters from glass to glass by 0.6 to 1.2 V, depending on the layer, so only the mean of many is a prediction. A state's shares are as the DFT code divides it among the atoms, and another division would give other shares.", "zero_of_the_shifts": "The blank only adds HfO₂ to HfO₂, which should shift nothing, yet its vacuum step lies 0.26 ± 0.05 V from that of the stack with no layer, for an unknown cause. So the zero of these shifts is unsure by about that much, and those from the blank were mostly more negative than the measured ones. This layer's mean shift is negative from the blank and positive from the stack with no layer, so the calculation doesn't show which way it moves a threshold.", "threshold_shift_of_all_cells_V": {"mean": -0.131, "standard_error": 0.081, "cells": 126, "mean_from_the_stack_with_no_layer": 0.129}, "r2SCAN": {"vacuum_step_hafnia_less_silica_eV": -0.928, "slab_gap_eV": 4.025, "highest_filled_state_shares": {"Si": 0.0, "O": 0.96, "Hf": 0.04, "Ta": 0.0, "Sc": 0.0}, "lowest_empty_state_shares": {"Si": 0.01, "O": 0.38, "Hf": 0.4, "Ta": 0.2, "Sc": 0.02}, "threshold_shift_V": -0.984, "largest_force_left_eV_per_angstrom": 0.049, "dopants": {"Sc": {"effective_coordination_number": 5.07, "oxygen_bond_angstrom": 2.071, "share_of_its_oxygens_on_Si": 0.52, "share_of_its_oxygens_on_Hf": 0.48}, "Ta": {"effective_coordination_number": 4.84, "oxygen_bond_angstrom": 1.939, "share_of_its_oxygens_on_Si": 0.27, "share_of_its_oxygens_on_Hf": 0.55}}, "Si_O_Si_bridges": 41, "oxygens_on_one_Si": 14, "O_O_bonds": 0}, "structure_from_the_learned_potentials": {"cell_angstrom": [10.5, 10.5, 29.0], "elements": "Si Si O O O O Si Si O Si Si Si O O Si O O O O O Si Si Si O Si Si O O Si Si O Si O O O O O Si Si O O O O O O O O O O O Si O Si O O O Si O O O Si O O O O O O O O Si Si O O O O O O O O Hf Hf O Hf Hf O O Hf O O Hf Hf O O O Hf O O O O O O O Hf O O Hf Hf Hf Hf O O Hf Hf O O O Hf Hf O O O O O O Hf O O Hf Hf O O O O Hf O O Hf O O O Hf O Hf O O O O O Ta Sc Sc Sc O Sc Sc Sc O O O O O Ta O O O O", "tags": "0101000101110111110101010110000011101111000110111011010110100001100110101222221122222221122112121212111111122221122122211121221212122111112211111111111111111111111111", "positions_angstrom": [[0.085, 1.847, 6.316], [1.081, 8.239, 9.397], [5.733, 1.923, 8.979], [2.325, 1.337, 11.406], [9.48, 2.924, 5.685], [9.494, 8.159, 6.256], [8.336, 3.964, 6.312], [2.362, 10.189, 11.616], [6.788, 7.422, 6.026], [4.165, 2.509, 14.273], [6.979, 1.722, 9.993], [2.92, 2.859, 11.428], [6.843, 3.628, 5.737], [3.956, 6.998, 11.96], [4.647, 8.248, 11.249], [5.61, 2.435, 15.018], [3.529, 6.336, 16.344], [8.581, 1.545, 13.684], [8.656, 5.58, 6.208], [8.334, 9.693, 12.704], [0.212, 9.227, 6.607], [8.404, 4.204, 11.005], [4.4, 2.756, 8.584], [8.76, 4.092, 12.605], [8.275, 7.118, 6.688], [8.754, 7.161, 9.794], [1.43, 9.282, 10.625], [4.267, 8.167, 5.245], [3.259, 9.254, 5.995], [3.869, 7.798, 8.363], [1.657, 8.867, 5.884], [5.261, 3.991, 5.998], [3.91, 0.893, 14.135], [8.248, 5.767, 10.543], [8.256, 3.527, 15.323], [4.216, 2.88, 5.373], [6.1, 8.545, 11.891], [2.731, 10.294, 14.567], [4.919, 5.659, 15.896], [3.657, 3.156, 9.993], [1.594, 2.156, 5.767], [10.28, 0.24, 6.12], [2.362, 7.375, 8.791], [4.818, 7.967, 9.652], [3.864, 9.676, 11.382], [8.092, 7.309, 8.308], [8.39, 1.478, 9.235], [4.945, 5.1, 14.404], [7.146, 3.181, 10.773], [3.715, 9.208, 7.566], [9.006, 3.078, 13.946], [8.25, 8.537, 10.465], [5.203, 6.975, 5.924], [1.752, 0.478, 15.685], [8.313, 3.641, 7.892], [2.092, 8.228, 17.536], [7.36, 9.441, 11.452], [0.012, 2.103, 7.918], [10.392, 7.182, 9.766], [4.516, 6.73, 7.364], [3.172, 1.799, 6.044], [5.078, 5.465, 5.298], [3.427, 1.845, 7.655], [10.23, 6.929, 12.757], [9.668, 3.604, 10.124], [3.462, 0.288, 5.488], [4.916, 3.97, 7.61], [4.045, 3.073, 12.711], [6.81, 0.387, 10.903], [9.313, 2.744, 8.786], [8.416, 10.487, 14.114], [0.502, 9.185, 8.226], [0.054, 3.408, 14.173], [4.317, 4.345, 21.942], [1.84, 2.59, 23.7], [4.649, 6.095, 23.754], [9.899, 2.588, 23.755], [1.84, 6.092, 23.701], [2.631, 3.631, 18.115], [9.371, 7.929, 19.272], [3.206, 9.592, 22.227], [7.089, 9.593, 23.699], [5.794, 7.841, 23.329], [0.542, 4.337, 23.33], [4.316, 0.843, 21.943], [1.789, 7.842, 21.742], [0.542, 7.838, 23.328], [9.457, 0.723, 18.499], [7.769, 4.657, 17.433], [0.545, 0.838, 23.33], [8.457, 9.591, 22.227], [7.123, 10.141, 15.039], [9.418, 8.378, 17.235], [9.569, 0.839, 21.942], [3.991, 0.743, 19.29], [7.039, 7.838, 21.742], [0.937, 5.352, 17.413], [1.84, 9.59, 23.7], [5.746, 10.448, 19.505], [7.091, 6.093, 23.702], [5.814, 5.638, 19.664], [3.032, 9.681, 20.159], [4.392, 4.252, 19.091], [1.848, 0.815, 18.312], [5.751, 9.367, 17.054], [7.368, 8.353, 16.419], [1.095, 4.622, 19.422], [3.205, 6.094, 22.227], [5.792, 0.841, 23.33], [4.648, 9.591, 23.754], [7.087, 2.59, 23.699], [9.757, 4.431, 16.743], [6.636, 3.151, 16.693], [9.9, 6.089, 23.752], [1.789, 4.341, 21.744], [4.323, 7.838, 18.965], [8.456, 2.588, 22.228], [8.456, 6.089, 22.227], [4.646, 2.594, 23.755], [8.332, 9.524, 20.138], [0.745, 2.735, 19.992], [7.373, 7.758, 18.385], [9.567, 4.337, 21.943], [4.095, 1.296, 17.299], [3.206, 2.593, 22.227], [7.039, 0.84, 21.743], [0.509, 9.195, 19.415], [5.791, 4.342, 23.331], [7.71, 4.421, 19.51], [7.036, 4.342, 21.744], [9.66, 4.41, 18.814], [1.789, 0.843, 21.742], [9.567, 7.84, 21.94], [6.088, 7.594, 19.814], [8.312, 6.291, 20.177], [2.964, 5.764, 19.924], [7.556, 0.861, 19.258], [10.126, 5.958, 15.265], [4.318, 7.843, 21.94], [9.899, 9.588, 23.754], [0.431, 0.857, 19.777], [0.481, 6.649, 19.662], [2.186, 7.858, 19.531], [7.021, 1.312, 17.273], [5.041, 4.452, 17.005], [5.887, 6.922, 16.236], [3.785, 2.568, 20.122], [1.968, 9.918, 13.18], [9.842, 7.703, 14.368], [5.394, 0.375, 15.888], [1.617, 6.492, 15.973], [0.528, 5.024, 13.116], [3.762, 9.306, 15.318], [4.155, 8.16, 16.961], [0.586, 9.549, 16.895], [3.604, 5.378, 12.949], [2.003, 4.14, 11.831], [2.99, 3.003, 15.277], [8.266, 2.541, 20.159], [0.973, 8.255, 15.288], [9.661, 9.772, 14.848], [2.168, 2.207, 16.874], [8.027, 7.531, 14.729], [0.4, 2.744, 16.791], [6.124, 3.15, 18.852], [2.073, 5.753, 14.066]]}, "structure_after_r2SCAN": {"cell_angstrom": [10.5, 10.5, 29.0], "elements": "Si Si O O O O Si Si O Si Si Si O O Si O O O O O Si Si Si O Si Si O O Si Si O Si O O O O O Si Si O O O O O O O O O O O Si O Si O O O Si O O O Si O O O O O O O O Si Si O O O O O O O O Hf Hf O Hf Hf O O Hf O O Hf Hf O O O Hf O O O O O O O Hf O O Hf Hf Hf Hf O O Hf Hf O O O Hf Hf O O O O O O Hf O O Hf Hf O O O O Hf O O Hf O O O Hf O Hf O O O O O Ta Sc Sc Sc O Sc Sc Sc O O O O O Ta O O O O", "tags": "0101000101110111110101010110000011101111000110111011010110100001100110101222221122222221122112121212111111122221122122211121221212122111112211111111111111111111111111", "positions_angstrom": [[0.085, 1.847, 6.316], [1.079, 8.232, 9.384], [5.733, 1.923, 8.979], [2.292, 1.386, 11.279], [9.48, 2.924, 5.685], [9.494, 8.159, 6.256], [8.336, 3.964, 6.312], [2.36, 10.247, 11.52], [6.788, 7.422, 6.026], [4.187, 2.582, 14.129], [6.98, 1.732, 9.991], [2.885, 2.905, 11.34], [6.843, 3.628, 5.737], [3.911, 7.103, 11.904], [4.65, 8.328, 11.214], [5.644, 2.495, 14.838], [3.558, 6.393, 16.131], [8.614, 1.576, 13.488], [8.656, 5.58, 6.208], [8.431, 9.67, 12.62], [0.212, 9.227, 6.607], [8.389, 4.232, 10.965], [4.4, 2.756, 8.584], [8.741, 4.162, 12.555], [8.275, 7.118, 6.688], [8.756, 7.17, 9.782], [1.435, 9.288, 10.584], [4.267, 8.167, 5.245], [3.259, 9.254, 5.995], [3.869, 7.798, 8.363], [1.657, 8.867, 5.884], [5.261, 3.991, 5.998], [3.903, 0.972, 13.992], [8.223, 5.784, 10.504], [8.326, 3.517, 15.194], [4.216, 2.88, 5.373], [6.099, 8.594, 11.883], [2.728, 10.374, 14.433], [4.952, 5.722, 15.698], [3.651, 3.226, 9.936], [1.594, 2.156, 5.767], [10.28, 0.24, 6.12], [2.362, 7.375, 8.791], [4.841, 8.003, 9.626], [3.878, 9.765, 11.303], [8.092, 7.309, 8.308], [8.392, 1.483, 9.237], [4.988, 5.142, 14.214], [7.139, 3.198, 10.752], [3.715, 9.208, 7.566], [9.066, 3.088, 13.814], [8.234, 8.551, 10.413], [5.203, 6.975, 5.924], [1.771, 0.55, 15.565], [8.313, 3.641, 7.892], [2.119, 8.286, 17.309], [7.376, 9.453, 11.42], [0.012, 2.103, 7.918], [10.391, 7.173, 9.738], [4.516, 6.73, 7.364], [3.172, 1.799, 6.044], [5.078, 5.465, 5.298], [3.427, 1.845, 7.655], [10.256, 6.994, 12.568], [9.665, 3.617, 10.112], [3.462, 0.288, 5.488], [4.916, 3.97, 7.61], [4.044, 3.121, 12.571], [6.821, 0.409, 10.912], [9.313, 2.744, 8.786], [8.455, 10.543, 13.992], [0.502, 9.185, 8.226], [0.12, 3.389, 13.978], [4.368, 4.439, 21.726], [1.891, 2.684, 23.483], [4.7, 6.189, 23.537], [9.95, 2.682, 23.538], [1.891, 6.186, 23.484], [2.663, 3.738, 17.931], [9.401, 7.992, 19.076], [3.257, 9.686, 22.01], [7.14, 9.687, 23.482], [5.845, 7.935, 23.112], [0.594, 4.431, 23.113], [4.368, 0.937, 21.726], [1.84, 7.936, 21.525], [0.593, 7.932, 23.112], [9.515, 0.795, 18.3], [7.781, 4.742, 17.231], [0.596, 0.932, 23.113], [8.508, 9.685, 22.01], [7.122, 10.203, 14.847], [9.449, 8.371, 17.042], [9.62, 0.933, 21.725], [4.055, 0.824, 19.089], [7.09, 7.932, 21.525], [0.953, 5.437, 17.213], [1.891, 9.684, 23.483], [5.8, 10.49, 19.316], [7.142, 6.188, 23.485], [5.849, 5.742, 19.455], [3.071, 9.77, 19.945], [4.433, 4.348, 18.893], [1.927, 0.942, 18.173], [5.76, 9.436, 16.853], [7.377, 8.42, 16.234], [1.131, 4.709, 19.226], [3.256, 6.188, 22.011], [5.843, 0.935, 23.113], [4.699, 9.685, 23.537], [7.138, 2.684, 23.482], [9.781, 4.508, 16.572], [6.665, 3.205, 16.516], [9.951, 6.183, 23.535], [1.84, 4.435, 21.527], [4.336, 7.911, 18.751], [8.507, 2.682, 22.011], [8.507, 6.183, 22.01], [4.697, 2.688, 23.538], [8.402, 9.613, 19.932], [0.759, 2.828, 19.803], [7.38, 7.863, 18.205], [9.618, 4.431, 21.726], [4.152, 1.392, 17.111], [3.257, 2.687, 22.01], [7.09, 0.934, 21.526], [0.546, 9.275, 19.134], [5.842, 4.436, 23.114], [7.74, 4.51, 19.303], [7.087, 4.437, 21.527], [9.687, 4.502, 18.619], [1.84, 0.937, 21.525], [9.618, 7.934, 21.723], [6.09, 7.706, 19.62], [8.353, 6.374, 19.968], [3.003, 5.854, 19.717], [7.61, 0.936, 19.055], [10.16, 5.993, 15.018], [4.369, 7.937, 21.724], [9.95, 9.683, 23.537], [0.483, 0.948, 19.594], [0.519, 6.731, 19.473], [2.219, 7.944, 19.311], [7.061, 1.371, 17.097], [5.08, 4.527, 16.812], [5.914, 6.988, 16.037], [3.836, 2.653, 19.915], [1.935, 10.002, 13.07], [9.852, 7.773, 14.166], [5.395, 0.435, 15.686], [1.643, 6.565, 15.773], [0.524, 5.084, 13.005], [3.768, 9.362, 15.124], [4.175, 8.218, 16.752], [0.568, 9.596, 16.721], [3.612, 5.417, 12.789], [1.978, 4.188, 11.717], [3.02, 3.091, 15.126], [8.302, 2.625, 19.942], [0.979, 8.311, 15.078], [9.67, 9.86, 14.794], [2.196, 2.298, 16.72], [8.05, 7.585, 14.555], [0.431, 2.831, 16.624], [6.153, 3.231, 18.657], [2.101, 5.785, 13.911]]}, "run_times": ["melt and quench of 2 cells with the learned potential PET-MAD, 64 runs (166 atoms): 2,144 to 5,477 s each on 4 vCPUs (AMD EPYC, Intel Xeon).", "r²SCAN relaxation, 127 runs (166 atoms): 121 to 1,001 s each on 16 vCPUs (AMD EPYC, Intel Xeon).", "HSE06 single point, 4 runs (166 atoms): 422 to 528 s each on 16 vCPUs (AMD EPYC)."]}